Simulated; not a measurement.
{"formula": "YPO4", "space_group": "I4_1/amd", "property": "the optical frequencies, with the atoms that move in each", "method": {"name": "lattice dynamics at Γ, starting from the crystal as relaxed in vdW-DF3-opt2", "program": "VASP 6.6.1", "run_in": "vdW-DF3-opt2", "as_run": ["VASP calculated the vibrations at Γ from displacements in vdW-DF3-opt2, for the relaxed crystal."], "in_general": "The harmonic frequencies at the zone centre of the primitive cell are calculated in the ground state's own method and magnetic order, for a metal or an insulator. They leave out the longitudinal shift, anharmonicity and the rest of the zone, so they can't show that a crystal is stable. Against 15 or more crystals' measurements, r²SCAN's and HSE06's highest frequency was typically 2 or 3% off, more if soft. Our DFT code gives the force constants, or VASP the forces on displaced atoms, from which our own scripts take them. The scripts impose the crystal's symmetry and the acoustic sum rule, and find the modes."}, "notes": ["VASP calculated the vibrations at Γ from displacements in vdW-DF3-opt2, for the relaxed crystal."], "values": {"lowest_optical_vibration_at_Γ_in_cm⁻¹": 106, "highest_vibration_at_Γ_without_the_longitudinal_shift_in_cm⁻¹": 1025}, "structure": {"origin_choice": 2, "cell": {"a": 6.899, "c": 6.041}, "sites": [["Y", "4a", 0, 0.75, 0.125], ["P", "4b", 0, 0.25, 0.375], ["O", "16h", 0, 0.0744, 0.2146]], "relaxed_in": "vdW-DF3-opt2", "starting_structure": "a measured one from the Crystallography Open Database"}, "notes_on_the_results": {"notes": ["Optical vibrations at Γ in cm⁻¹, each with the element that has the largest share of its kinetic energy: 106 (100% O), 149 (×2, 55% O), 180 (84% Y), 201 (×2, 58% Y), 220 (×2, 46% Y), 221 (100% O), 293 (×2, 68% O), 294 (49% Y), 305 (61% O), 309 (100% O), 328 (×2, 92% O), 394 (100% O), 463 (100% O), 491 (×2, 71% O), 532 (100% O), 549 (×2, 77% O), 609 (65% O), 628 (70% O), 949 (100% O), 957 (×2, 59% O), 961 (100% O), 987 (×2, 59% O), 1025 (60% O), 1025 (55% O). In a polar crystal these are the transverse frequencies.", "Each element's frequency in cm⁻¹, if one of its atoms moved in every primitive cell, all in step, with the other atoms held, as a root mean square over sites and directions: Y 205, P 710 and O 574. The root mean square of all the frequencies at Γ, with the three acoustic ones as zero, is 557 cm⁻¹."]}, "run_times": {"this_calculation": ["VASP, vdW-DF3-opt2 forces in one displaced cell for Γ phonons, 12 runs (12 atoms, 4×4×4 k-mesh): 62 s to 2.5 min each on 16 vCPUs, summing to 23 min."]}}